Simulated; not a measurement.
{"formula": "K3Cu3P2", "space_group": "R-3m", "property": "large polarons", "method": {"name": "r²SCAN, by Fröhlich's model and Feynman's solution of it, from the band masses, the Born charges and the vibrations at Γ", "program": "dft", "known_error": "In our tests on six simple semiconductors and halides, the electrons' coupling lay within 20% of the value that follows from measurements in five (listed by Devreese, arXiv:cond-mat/0004497) and was half of it in CuCl (whose measured phonon we took from memory), and holes, edges of d or f bands and compounds of Pb, Bi or Po weren't tested."}, "notes": ["Masses are in electron masses, at the polar phonons' energy from each band edge, and α is the Fröhlich coupling. The model leaves out short-range forces, which can trap a carrier whatever its α.", "Here k is in the reciprocal vectors of the cell that is given.", "The remaining notes are on the crystal's structure and ground state.", "The gap in r²SCAN is typically 20 to 30% too narrow, by our tests."], "caution": "Some of these results are doubtful; see the notes after them.", "structure": {"cell": {"a": 5.674, "c": 19.913}, "sites": [["K", "3a", 0, 0, 0], ["K", "6c", 0, 0, 0.4084], ["Cu", "9d", 0.5, 0, 0.5], ["P", "6c", 0, 0, 0.243]], "relaxed_in": "r²SCAN", "starting_structure": "a measured one from the Crystallography Open Database"}, "values": {"electron_frohlich_coupling": 1.19, "electron_polaron_binding_meV": 22, "electron_polaron_mass_m_e": 0.56, "hole_frohlich_coupling": 1.91, "hole_polaron_binding_meV": 36, "hole_polaron_mass_m_e": 1.6, "mean_longitudinal_polar_phonon_meV": 18}, "ground_state": {"method": "r²SCAN", "program": "dft", "energy_above_hull_meV_per_atom": 0, "magnetic_order": "none"}, "notes_on_the_results": {"notes": ["ε∞ is 6.74 and ε₀ is 10.9, and 1/ε∞ − 1/ε₀, as a mean over directions, is 0.0590. The longitudinal polar modes that screen most lie between 12 and 41 meV. One mean stands for them only roughly.", "Electrons, at the zone-boundary point k = (0, 0.5, 1): the conductivity mass is 0.43, and α uses ⟨√m⟩² = 0.50. Summed over the polar modes, α is 1.19, and with a mean phonon of 18 meV the length √(ħ/2mω) is 20.6 Å. The polaron is bound by 21.9 meV, and its mass is 0.56. With the band's anisotropy, the coupling is taken to add to the polaron's mass as α = 1.35 would in a round band. By direction and band, the masses run from about 0.22 to 1.1 or more, so one mass stands for them only roughly. Another valley at the zone-boundary point k = (0, 0, 1.5), 0.11 eV further from the gap, is left out.", "Holes, at the zone-boundary point k = (0, 0, 1.5): the conductivity mass is 1.1, and α uses ⟨√m⟩² = 1.2, over 2 bands. Summed over the polar modes, α is 1.91, and with a mean phonon of 18 meV the length √(ħ/2mω) is 13.3 Å. The polaron is bound by 35.5 meV, and its mass is 1.6. The bands' mixing, which is left out, would make the polaron heavier. By direction and band, the masses run from about 0.50 to 3.3 or more, so one mass stands for them only roughly. Another valley at the zone-boundary point k = (0, 0.5, 1), 0.10 eV further from the gap, is left out.", "With so narrow a calculated gap, ε∞ and a light band's mass can be far off, and the polarons' values with them."]}, "run_times": {"this_property": ["r²SCAN DFPT Γ-point phonons, permittivity and Born charges with their ground state (8 atoms, 108 k-points, further k-points of its own for the field's response): 28 s on 16 vCPUs (AMD EPYC).", "r²SCAN single point with band energies, 6 runs (8 atoms, 4×4×4 k-mesh): from 6 s (bands at 10 k-points) to 12 s (bands at 56 k-points) on 4 vCPUs (AMD EPYC), summing to 48 s.", "Together these used 11 vCPU-minutes."]}}